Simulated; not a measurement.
{"formula": "RaSnF4", "space_group": "P4/nmm", "property": "band gap", "method": {"name": "HSE06, without phonons or spin–orbit coupling, but for the values that name the coupling", "program": "dft"}, "notes": ["HSE06's band edges were sought on its k-mesh, at points where the ground state's bands lie at or near their edges, and where its own levels pointed to a narrower gap. So a place that symmetry doesn't fix is usually taken from those bands, and is only rough.", "The change that spin–orbit coupling makes to the gap is from HSE06 made self-consistent with it.", "Coordinates of k are in the reciprocal axes of the conventional cell.", "The remaining notes are on the crystal's structure and ground state.", "Nearly all the compounds of Ra from which the hull is built are copies of like elements' compounds, so a missing competing phase is likelier than usual."], "values": {"band_gap_eV": 4.45, "gap_type": "indirect", "valence_top_at": "near k = (0.33, 0.33, 0)", "conduction_bottom_at": "M", "least_direct_gap_eV": 4.51, "least_direct_gap_at": "M", "band_gap_with_spin_orbit_eV": 4.44, "least_direct_gap_with_spin_orbit_eV": 4.49}, "structure": {"origin_choice": 2, "cell": {"a": 4.352, "c": 11.095}, "sites": [["Ra", "2c", 0.25, 0.25, 0.1425], ["Sn", "2c", 0.25, 0.25, 0.6157], ["F", "2a", 0.75, 0.25, 0], ["F", "2c", 0.25, 0.25, 0.803], ["F", "4f", 0.75, 0.25, 0.3264]], "relaxed_in": "r²SCAN+rVV10", "starting_structure": "a guess, made by putting other elements into another crystal's structure, with its cell estimated from like compounds, by learned potentials and a fit to DFT's volumes"}, "ground_state": {"method": "r²SCAN+rVV10", "program": "dft", "energy_above_hull_meV_per_atom": 0, "band_gap_eV": 3.84, "band_gap_with_spin_orbit_eV": 3.82, "magnetic_order": "none"}, "notes_on_the_results": {"on_the_method": {"known_error": "In our tests on ten ionic halides to which it gave 4 to 6 eV, HSE06 was 1.1 to 2.6 eV narrower than the measured band gap."}}, "run_times": {"this_property": ["HSE06 single point with band energies, 2 runs (12 atoms): 9 s (16 k-points, bands at 2 k-points) and 22 s (36 k-points, bands at 3 k-points) on 16 vCPUs (Intel Xeon).", "HSE06+SOC single point with band energies (12 atoms, 16 k-points, bands at 2 k-points): 2.8 min on 32 vCPUs (Intel Xeon).", "Together these used 97 vCPU-minutes."]}}